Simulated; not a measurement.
{"material": "amorphous La₇₇Lu₂₃ oxynitride with 14% N", "nominal_atomic_percent": {"La": 32.06, "Lu": 9.58, "N": 8.17, "O": 50.19}, "how_its_cells_were_made": "The learned potential PET-MAD-S 1.6 cooled 6 melts of about 98 atoms (starting temperature 4000 to 4500 K) at 87 to 99 K/ps, with its pressure corrected to DFT's, to 45% of their starting temperature, and then to 300 K in a few ps. VASP, in r²SCAN+rVV10 without spin, then relaxed each glass's atoms and volume at 0 K. Springs kept the hot anions from pairing. So fast a quench leaves more disorder than a real glass has, and the composition may really crystallise or unmix.", "cell": "Number 1 of 6. One cell's values scatter about the glass's.", "atoms_in_the_cell": {"La": 32, "Lu": 10, "N": 8, "O": 51}, "structure": {"method": "A learned potential's quench, last relaxed in r²SCAN+rVV10 by our DFT code.", "cubic_cell_side_angstrom": 12.123, "positions_angstrom": {"La": [[0.07, 2.0, 3.28], [7.59, 10.92, 2.85], [6.71, 6.9, 2.33], [5.59, 5.64, 8.52], [6.31, 4.36, 4.55], [10.28, 11.82, 9.17], [10.44, 5.53, 9.31], [3.06, 4.46, 3.03], [7.99, 4.89, 11.93], [8.74, 5.7, 6.45], [7.27, 0.04, 6.24], [11.47, 11.1, 0.63], [1.99, 8.05, 0.61], [12.05, 4.98, 0.33], [2.01, 7.88, 6.66], [0.13, 7.29, 3.38], [8.05, 8.92, 8.98], [9.68, 4.74, 3.25], [2.96, 1.02, 1.11], [6.31, 11.74, 10.86], [6.42, 2.22, 1.63], [5.42, 7.62, 11.38], [0.77, 2.32, 9.68], [3.86, 3.95, 11.2], [6.54, 8.37, 5.64], [7.84, 2.7, 9.39], [1.47, 10.8, 3.91], [10.25, 9.03, 5.79], [9.94, 8.18, 0.3], [10.17, 2.22, 6.31], [4.23, 1.04, 4.52], [2.22, 10.82, 10.05]], "Lu": [[4.26, 10.68, 7.18], [1.19, 0.96, 6.66], [12.07, 5.09, 6.1], [1.88, 6.42, 9.6], [4.0, 8.08, 3.66], [4.19, 1.42, 8.74], [3.07, 4.31, 6.66], [11.79, 8.58, 9.32], [4.56, 10.26, 1.41], [10.08, 2.23, 0.01]], "N": [[6.59, 0.85, 3.85], [7.41, 4.54, 2.08], [4.2, 3.15, 1.28], [10.2, 3.93, 10.92], [10.94, 3.26, 1.66], [1.86, 8.85, 8.83], [8.61, 1.18, 7.85], [10.77, 6.54, 5.1]], "O": [[9.36, 10.37, 1.4], [4.29, 8.05, 1.44], [8.44, 3.71, 5.23], [10.47, 9.76, 8.0], [7.74, 7.16, 0.23], [11.37, 0.93, 11.06], [4.78, 6.11, 3.6], [1.4, 4.45, 10.42], [2.13, 8.63, 3.05], [8.33, 10.29, 4.89], [5.89, 9.22, 3.31], [11.9, 10.25, 10.6], [1.87, 5.74, 5.25], [0.74, 0.05, 2.01], [4.16, 3.55, 8.39], [11.62, 1.18, 7.95], [1.48, 5.87, 1.88], [5.92, 5.11, 10.93], [6.33, 10.19, 7.09], [11.96, 8.93, 1.45], [0.16, 6.58, 8.03], [6.01, 9.76, 12.04], [6.27, 5.82, 6.36], [0.21, 7.08, 11.02], [2.76, 1.78, 10.92], [2.81, 10.33, 0.17], [10.5, 6.34, 1.59], [3.31, 6.56, 11.15], [1.4, 3.09, 6.87], [6.04, 7.8, 9.19], [4.2, 3.45, 5.04], [11.34, 3.64, 4.69], [3.53, 11.49, 2.93], [5.82, 1.8, 9.99], [8.04, 5.0, 8.76], [2.66, 11.66, 5.79], [5.0, 0.6, 6.83], [10.56, 4.21, 7.41], [4.05, 8.84, 5.76], [11.91, 0.52, 5.08], [3.19, 6.12, 7.88], [0.36, 9.07, 5.14], [2.14, 0.61, 8.54], [4.44, 11.3, 9.28], [9.79, 7.73, 10.06], [7.97, 2.08, 11.92], [7.8, 6.65, 4.24], [8.46, 7.98, 6.91], [5.31, 0.18, 0.86], [2.34, 2.19, 3.24], [8.35, 10.92, 10.09]]}}, "density": {"method": "The volume that VASP's r²SCAN+rVV10 gave after the learned potential's quench.", "known_error": "It was 4% from the measured density (root mean square) in 45 oxide glasses and dense films.", "g_per_cm3": 6.64}, "thermal_conductivity": {"method": "Calculated by the harmonic theory of Allen and Feldman, in r²SCAN+rVV10 without spin, by our plane-wave PAW DFT code. That relaxed the cell's atoms again at its volume, to 0.003 eV/Å, and found its force constants by perturbation theory, at 500 eV and Γ. They were interpolated to 4×4×4 wavevectors, with the long-ranged forces of the Born charges. A mode's diffusivity sums its couplings to the others by the heat flux, and we gave that sum's delta function a Gaussian's standard deviation of 0.77 meV, which is four spacings of the lower half of the modes. The modes have Bose–Einstein statistics, and the structure is frozen at every temperature. Anharmonicity, the long free paths of sound waves, any electrons' heat and a film's interfaces are left out.", "known_error": "It usually reads low, and it failed its check on films. For about 55 bulk oxide glasses at room temperature, it gave a median 0.8 of the measured value, and 0.65 to 1.1 for eight in ten. About a quarter of those were measured as diffusivities, which we multiplied by our own heat capacities. For 19 oxide and nitride films the median was 0.8 too, but that range was 0.5 to 1.6, and it predicted the changes between one laboratory's films no better than assuming none. In–Zn and In–Ga–Zn oxides read 0.45 to 0.75, and no oxide of Hf or Zr could be checked. Other temperatures are nearly unchecked, and the cold values can be much lower still, as Si₃N₄'s was at 100 K.", "cautions": ["Some of these results are doubtful; see the notes after them."], "at_300_k_w_per_m_k": 0.701, "along_x_y_and_z_at_300_k_w_per_m_k": [0.712, 0.687, 0.704], "by_temperature_w_per_m_k": {"100 K": 0.431, "150 K": 0.549, "200 K": 0.623, "250 K": 0.67, "300 K": 0.701, "400 K": 0.737, "500 K": 0.755, "600 K": 0.766}, "notes_on_the_results": {"cautions": ["In this cell, the Bragg reflections are near or over our limit for a glass, so there may be some crystalline order."]}}, "dielectric_response": {"method": "Perturbation theory in r²SCAN+rVV10 by our DFT code, on a shifted 2×2×2 mesh, with the ions' part from the harmonic modes at Γ. One soft mode can dominate that part in a cell.", "known_error": "These weren't themselves checked against measurements. In 356 oxide cells both constants were a median 2% above those of a method in VASP, whose static constant erred by about 25% against measured oxides. That one was 1.6 to 1.8 times too high for five of nine films with much La or Zr, and only 0.4 to 0.6 of the four highest measured constants, those of Nb₂O₅, SrTa₂O₆, LaLuO₃ and a bismuth borate.", "electronic_dielectric_constant": 4.6, "static_dielectric_constant": 24.3, "mean_born_charges_e": {"La": 3.98, "Lu": 3.43, "N": -3.3, "O": -2.65}}, "run_times": ["r²SCAN+rVV10 relaxation, perturbation theory with a field and Allen–Feldman sums in our DFT code (101 atoms): 927 s on 16 vCPUs (AMD EPYC)."]}